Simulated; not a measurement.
{"formula": "Hf2PdAl3", "space_group": "P6_3/mmc", "property": "magnetic ground state among collinear orders", "method": {"name": "r²SCAN", "program": "dft", "known_error": "On metals with no moment on V to Ni or in an f shell in our tests, it told rightly whether a magnet has a net moment or is an antiferromagnet in 4 of 7, gave moments to 7 of 18 that have no magnetic order, and made weak magnets' moments several times too large. Its competing phases and elements may have used any of our builds. Put on one zero, their energies agreed within 0.13 meV per atom in nine of ten, but about one magnetic run in fifty ended in another state."}, "notes": ["The moments are spins alone, and a site's is that within a sphere whose radius is about 0.4 of its atom's shortest bond.", "The values with spin–orbit coupling rest on a further run, with no atom moved and the spins started along c. All the others leave it out."], "caution": "Some of these results are doubtful; see the notes after them.", "values": {"magnetic_order": "ferromagnetic", "kind_of_order_is_decided_in_this_method": false, "net_moment_μB_per_formula_unit": 1.29, "magnetisation_T": 0.15, "site_moments_μB": {"Hf": 0.37, "Pd": 0.05}, "spin_polarisation_at_fermi_level_percent": -13, "with_spin_orbit": {"sizes_of_spin_moments_μB": {"Hf": 0.36}, "net_spin_moment_μB_per_formula_unit": 1.28}, "without_it_on_the_same_k_points": {"sizes_of_spin_moments_μB": {"Hf": 0.38}, "net_spin_moment_μB_per_formula_unit": 1.34}, "list_of_orders": [{"order": "parallel spins", "energy_meV_per_magnetic_atom": 0}, {"order": "spins opposed in none of the Hf–Hf pairs at 3.04 Å and 1/3 at 3.26 Å", "energy_meV_per_magnetic_atom": 3.1}, {"order": "spins opposed in all of the Hf–Hf pairs at 3.04 Å and 1/3 at 3.26 Å (0.2 μB on Hf)", "energy_meV_per_magnetic_atom": 8.0}, {"order": "no moments", "energy_meV_per_magnetic_atom": 12.2}]}, "structure": {"cell": {"a": 5.304, "c": 8.315}, "sites": [["Hf", "4f", "1/3", "2/3", 0.0672], ["Pd", "2a", 0, 0, 0], ["Al", "6h", 0.8304, 0.6608, 0.25]], "relaxed_in": "r²SCAN", "starting_structure": "a calculated one from the Materials Project"}, "ground_state": {"method": "r²SCAN", "program": "dft", "energy_above_hull_meV_per_atom": 0}, "notes_on_the_results": {"notes": ["By their coarse meshes of k-points, the list's energies can be several meV off.", "The polarisation is averaged over about 0.1 eV, and is negative since it favours the minority spin.", "The magnetic order is undecided, since the lowest states are too close to rank with confidence. One of them has opposed spins and no net moment, and the values are for another. DFT often gives a metal weak moments that the real one lacks, so this one's may not be real.", "This is the lowest state found from ten collinear starts. The list's distances and energies, per Hf, are from rougher runs with fewer k-points, on the structure relaxed from parallel spins. With the two compared states relaxed and with the full k-points, the best other state lies 3.1 meV per Hf higher."]}}